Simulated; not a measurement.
{"formula": "RbHoMgBr6", "space_group": "P-31c", "property": "band gap", "method": {"name": "HSE06, without phonons or spin–orbit coupling", "program": "our DFT code"}, "notes": ["Real 4f levels can lie within the gap, and absorb light below it.", "The remaining notes are on the crystal's structure and ground state.", "Ho is calculated as trivalent, with its 4f electrons held in the core, so their moment and levels are left out. Its PAW file is pslibrary's, regenerated with an added f projector that was set by agreement with VASP."], "values": {"band_gap_eV": 5.69, "gap_type": "direct", "valence_top_at": "Γ", "conduction_bottom_at": "Γ", "least_direct_gap_eV": 5.69}, "structure": {"cell": {"a": 7.052, "c": 14.721}, "sites": [["Rb", "2b", 0, 0, 0], ["Ho", "2c", "1/3", "2/3", 0.25], ["Mg", "2d", "2/3", "1/3", 0.25], ["Br", "12i", 0.0104, 0.3774, 0.643]], "relaxed_in": "r²SCAN+rVV10", "starting_structure": "a calculated one from the Alexandria database"}, "ground_state": {"method": "r²SCAN+rVV10", "program": "our DFT code", "energy_above_hull_meV_per_atom": 22, "band_gap_eV": 4.98, "magnetic_order_without_4f_moments": "none"}, "notes_on_the_results": {"notes": ["The valence bands are as high at M, to within 0.01 eV."], "on_the_method": {"known_error": "In our tests on ten ionic halides to which it gave 4 to 6 eV, HSE06 was 1.1 to 2.6 eV narrower than the measured band gap."}}, "run_times": {"this_property": ["Our DFT code, HSE06 single point with band energies (18 atoms, 12 k-points, bands at 4 k-points): 2.5 min on 16 vCPUs (Intel Xeon)."]}}